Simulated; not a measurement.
{"formula": "Ta4GeB3", "space_group": "P6_3/mmc", "property": "electric field gradients and quadrupole couplings", "method": {"name": "r²SCAN", "program": "dft", "known_error": "In our tests on 74 crystals, 83 quadrupole couplings of various elements lay typically 10% from the measured ones, and within 25% four times in five, though small ones can be far off."}, "notes": ["The gradients are for atoms at rest. Vzz is the tensor's principal value of largest size. A coupling is the size of eQVzz/h, for the isotope's tabulated quadrupole moment Q (Stone, IAEA, INDC(NDS)-0833, 2021). A site's number counts its element's sites in the structure's order.", "Spin–orbit coupling is left out, which can move the gradients at and beside Ta. In our tests it moved some heavy elements' by next to nothing, and Bi's in Bi₂Se₃ by over half."], "caution": "Some of these results are doubtful; see the notes after them.", "values": {"sites": {"Ta1": {"Vzz_1e21_V_per_m2": 3.65, "asymmetry": 0.0, "isotope": "181Ta", "quadrupole_coupling_size_MHz": 279, "highest_NQR_line_MHz": 59.9}, "Ta2": {"Vzz_1e21_V_per_m2": -1.58, "asymmetry": 0.0, "isotope": "181Ta", "quadrupole_coupling_size_MHz": 121, "highest_NQR_line_MHz": 26.0}, "Ge": {"Vzz_1e21_V_per_m2": -14.4, "asymmetry": 0.0, "isotope": "73Ge", "quadrupole_coupling_size_MHz": 68.2, "highest_NQR_line_MHz": 11.4}, "B1": {"Vzz_1e21_V_per_m2": 0.23, "asymmetry": 0.0, "Vzz_axis": "along c", "isotope": "11B", "quadrupole_coupling_size_MHz": 0.229, "highest_NQR_line_MHz": 0.114}, "B2": {"Vzz_1e21_V_per_m2": 0.06, "asymmetry": 0.0, "Vzz_axis": "along c", "isotope": "11B", "quadrupole_coupling_size_MHz": 0.058, "highest_NQR_line_MHz": 0.029}}}, "structure": {"cell": {"a": 3.263, "c": 23.183}, "sites": [["Ta", "4e", 0, 0, 0.1657], ["Ta", "4f", "1/3", "2/3", 0.0556], ["Ge", "2c", "1/3", "2/3", 0.25], ["B", "2a", 0, 0, 0], ["B", "4f", "1/3", "2/3", 0.6139]], "relaxed_in": "r²SCAN", "starting_structure": "a calculated one from the Open Quantum Materials Database"}, "ground_state": {"method": "r²SCAN", "program": "dft", "energy_above_hull_meV_per_atom": 110, "magnetic_order": "none"}, "notes_on_the_results": {"notes": ["By Löwdin's projections, B1's p orbital along the axis of Vzz holds 0.88 electrons, and the two across it 0.91 each on average; B2's p orbital along the axis of Vzz holds 0.91 electrons, and the two across it 0.90 each on average. These counts move charge from anions to cations, so they compare only between sites with like neighbours, and to about 0.03 electron. In our tests an imbalance of under 0.2 electron followed the gradient poorly.", "At Ta1, Ta2 and Ge, a coarser mesh of k-points may change the gradient by up to a quarter, or by 0.04 × 10²¹ V/m² where it is small."]}, "run_times": {"this_property": ["r²SCAN single point with electric field gradients (16 atoms, 1,089 k-points): 7 s on 16 vCPUs (AMD EPYC).", "r²SCAN single point with electric field gradients (16 atoms, 675 k-points): 25 s on 4 vCPUs (Intel Xeon).", "r²SCAN single point (16 atoms, 675 k-points): 39 s on 4 vCPUs (Intel Xeon).", "Together these used 6.1 vCPU-minutes."]}}